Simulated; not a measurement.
{"formula": "Y4Sn2Sb", "space_group": "I-42d", "property": "plasma frequency and Fermi velocity", "method": {"name": "r²SCAN", "program": "The DFT code and BoltzTraP2 26.3.1", "known_error": "In our tests on 28 metals, its plasma frequencies missed the measured ones by 13% in the median and were mostly too high, most of all in the magnets Fe and FeSn, at 1.7 and 2.6 times the measured."}, "notes": ["BoltzTraP2 interpolated the bands from 59 irreducible k-points. The sums over the Fermi surface are at 300 K, without spin–orbit coupling. The plasma frequency is Drude's, unscreened. All electrons are taken to have one mean free path λ, which isn't calculated. Correlations that make electrons heavier are left out.", "These are the figures of the magnetic order that is given, and can change much with that order."], "caution": "The crystal's structure or ground state is in some doubt; see the notes after the results.", "structure": {"cell": {"a": 9.266, "c": 9.275}, "sites": [["Y", "16e", 0.0718, 0.1793, 0.305], ["Sn", "8d", 0.374, 0.25, 0.125], ["Sb", "4a", 0, 0, 0]], "relaxed_in": "r²SCAN", "starting_structure": "a calculated one from the Alexandria database"}, "values": {"plasma_frequency_eV": 1.46, "rms_fermi_velocity_1e5_m_per_s": 1.91, "resistivity_times_mean_free_path_1e-16_ohm_m2": 47.8, "lowest_plasma_frequency_eV": 1.42, "highest_plasma_frequency_eV": 1.54, "resistivity_times_mean_free_path_along_best_axis_1e-16_ohm_m2": 42.3, "resistivity_times_mean_free_path_along_worst_axis_1e-16_ohm_m2": 51.1, "spin_polarisation_of_current_percent": 92}, "ground_state": {"method": "r²SCAN", "program": "dft", "energy_above_hull_meV_per_atom": 39, "magnetic_order": "ferromagnetic"}, "notes_on_the_results": {"notes": ["The plasma frequency is 1.42 eV in the ab plane and 1.54 along c, with a root mean square of 1.46.", "The resistivity times λ is 51.1 × 10⁻¹⁶ Ω m² in the ab plane and 42.3 along c, with a harmonic mean of 47.8.", "The mean plasma frequency is 1.43 eV for the majority spin and 0.29 eV for the minority spin, which add in squares. In these sums the two spins have 0.63 and 0.01 states per eV and atom, with root-mean-square velocities of 1.89 and 3.17 × 10⁵ m/s. With one relaxation time, the current's spin polarisation is 92%, in favour of the majority spin.", "The remaining notes are on the crystal's structure and ground state.", "DFT often gives a metal weak moments that the real one lacks, so this one's may not be real."]}, "run_times": {"this_property": ["r²SCAN single point with band energies, 3 runs (14 atoms, 6×6×6 k-mesh, spin-polarised): from 25 s (bands at 59 k-points) to 73 s (bands at 320 k-points) on 16 vCPUs (AMD EPYC), summing to 2.4 min.", "BoltzTraP2, band interpolation and Boltzmann transport, 2 runs (14 atoms, 18 bands): 3 s (27 irreducible k-points) and 3 s (59 irreducible k-points) on 4 vCPUs (Intel Xeon).", "Together these used 39 vCPU-minutes."]}}